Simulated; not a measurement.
{"formula": "GaO", "space_group": "Immm", "property": "lattice thermal conductivity", "of": {"temperature_K": 600}, "method": {"name": "the phonons' Boltzmann equation with three-phonon, four-phonon and isotope scattering, and wave-like tunnelling between branches, on forces from r²SCAN", "program": "The DFT code, phono3py 4.13 and FourPhonon 1.3, with our own scripts for the force constants", "known_error": "In our tests near 300 K, some in PBEsol, crystals that were too anharmonic for this method or had imaginary modes came out at 0.3 to 4 times the measured value."}, "notes": ["Wavevectors q are in the reciprocal axes of the conventional cell.", "The remaining notes are on the crystal's structure and ground state.", "The crystal lies 73 meV per atom above another structure of this formula, one from our own calculations in space group Pbca.", "The gap in r²SCAN is typically 20 to 30% too narrow, by our tests."], "caution": "Some of these results are doubtful; see the notes after them.", "structure": {"cell": {"a": 3.29, "b": 3.954, "c": 8.229}, "sites": [["Ga", "4i", 0, 0, 0.1472], ["O", "4j", 0.5, 0, 0.2734]], "relaxed_in": "r²SCAN", "starting_structure": "a calculated one from the Alexandria database"}, "values": {"conductivity_W_per_m_K": null}, "ground_state": {"method": "r²SCAN", "program": "dft", "energy_above_hull_meV_per_atom": 73, "magnetic_order": "none"}, "notes_on_the_results": {"notes": ["The conductivity isn't settled, since at 600 K the calculated widths of its phonons are on average 9.0% of their frequencies, and we trust this perturbation theory only up to 8%. The fitted force constants give no imaginary phonon.", "The solution itself came to 6.76 W/(m K), as a mean over directions. That and the figures below may be far off, and count as no values. In our tests, crystals that were too anharmonic mostly came out at 0.4 to 0.9 times their measured conductivities, but CuI at 4 times. The force constants were fitted to the forces in 128 randomly displaced supercells, with Born charges found by perturbation theory with r²SCAN.", "By direction, the solution came to 6.57 W/(m K) along a, 7.10 along b and 6.61 along c.", "The heat capacity is 2.91 MJ/(m³ K). In displacements as large as classical thermal motion's, the cubic forces are 22% of the harmonic ones. The strongest bonds set that figure, which says little of a loosely held atom. Over all the modes, most of which carry little heat, the phonons' widths are on average 9.0% of their frequencies. Four-phonon collisions make 18% of the scattering of those that carry the heat.", "Half of the heat is carried by phonons below 61 cm⁻¹, and nine tenths below 324, in a spectrum that reaches 659. Half is carried by free paths of over 38 nm, in modes that hold 0.61% of the heat capacity. Half is carried by phonons that are faster than 3.2 km/s, and half by those that live longer than 10 ps. These medians follow whichever modes still carry the heat, so more scattering can raise them.", "By frequency, in steps of 50 cm⁻¹ from zero, the shares of the heat are 41, 31, 11, 3, 3, 1, 2, 2 and 3%, with 4% above 450. By branch, counted from the lowest at each wavevector, the first 6 carry 32, 33, 18, 3, 2 and 1%, and the other 6 together 11%.", "These are the 8 modes with the largest shares of the heat on this mesh of 3,570 wavevectors, each with its number of equivalent wavevectors, its frequency, speed and lifetime, and their joint share: branch 1 at q = (0, 0, 1/7), ×2, 15 cm⁻¹, 2.6 km/s, 450 ps, 4.1%; branch 3 at q = (0, 0, 1/7), ×2, 37 cm⁻¹, 6.4 km/s, 61 ps, 3.2%; branch 2 at q = (1/17, 1/15, 0), ×4, 24 cm⁻¹, 3.0 km/s, 150 ps, 3.0%; branch 2 at q = (0, 0, 1/7), ×2, 18 cm⁻¹, 3.1 km/s, 230 ps, 2.9%; branch 1 at q = (1/17, 0, 0), ×2, 16 cm⁻¹, 2.6 km/s, 300 ps, 2.8%; branch 1 at q = (0, 1/15, 0), ×2, 18 cm⁻¹, 3.2 km/s, 200 ps, 2.5%; branch 2 at q = (0, 1/15, 1/7), ×4, 31 cm⁻¹, 4.4 km/s, 59 ps, 2.5%; branch 3 at q = (1/17, 0, 1/7), ×4, 45 cm⁻¹, 5.6 km/s, 27 ps, 1.9%. The modes nearest Γ also stand for the longer waves that the mesh misses, so their shares, and those of the lowest frequencies, depend on the mesh. The four-phonon rates are sampled at random, so the lifetime and share of a mode that is scattered mostly that way can be far off.", "It would be 23% higher without four-phonon scattering, the same with one isotope of each element, and 2% lower by relaxation times, which treat every collision as resisting the flow. Tunnelling between modes gives 7% of it, or 0.50 W/(m K), which is left out of the shares of the heat above. Our own correction for the longest sound waves, which phono3py's mesh samples poorly, gives 12% of the conductivity. In grains of 100 nm, whose walls scatter every phonon, it is 4.44 W/(m K), or 66% as much. That includes 0.50 W/(m K) of tunnelling, which was calculated again with the walls' scattering added to the modes' widths. Of the heat in those grains, tunnelling aside, half is carried below 89 cm⁻¹ and nine tenths below 417, and the lowest three branches carry 73%. With tunnelling, the conductivity within such a grain is 4.79 W/(m K) along a, 4.85 along b and 3.67 along c. Tunnelling isn't calculated again for the mean values without four-phonon scattering and with one isotope of each element, but is held at 0.50 W/(m K).", "By the fitted force constants, the lowest optical mode at Γ is 155 cm⁻¹, moving the atoms mostly along b, with 100% of its kinetic energy on Ga; and the lowest mode of the waves that double the cell, at the zone-boundary point q = (0, 0, 1), is 76 cm⁻¹, moving the atoms mostly along a, with 82% of its kinetic energy on Ga and 18% on O. A mode can be low because its atoms are heavy, so these shares needn't show which atom is held most loosely.", "At 600 K its phonons are strongly damped. Heat then also shifts their frequencies, which is left out, and can change the value by a third or more.", "A separate calculation of its harmonic spectrum, by frozen waves, found no imaginary mode at its own wavevectors."]}, "run_times": {"this_property": ["Drawing of randomly displaced supercells: 2 s on 4 vCPUs (AMD EPYC).", "r²SCAN single point, 132 runs: from 6 s (16 atoms, 12 k-points) to 25 s (32 atoms, 20 k-points) on 4 vCPUs (AMD EPYC), summing to 24 min.", "r²SCAN DFPT permittivity and Born charges with their ground state (4 atoms, 256 k-points, further k-points of its own for the field's response): 25 s on 4 vCPUs (AMD EPYC).", "phono3py and FourPhonon, phonon Boltzmann transport with three-phonon scattering and randomly sampled four-phonon processes, after a fit of force constants to given forces (4 atoms, 3,570 three-phonon q-points): 5.2 min on 16 vCPUs (AMD EPYC).", "Together these used 3.0 vCPU-hours."]}}